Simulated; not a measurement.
{"formula": "PdIn6Sb2", "space_group": "P-62m", "property": "Bader charges", "method": {"name": "r²SCAN+rVV10, with Bader's analysis of the density", "program": "our DFT code", "known_error": "In our tests on over 100 crystals, our DFT code's and VASP's mean charges of an element differed by 0.01 e in the median, and by about 0.3 e at most, in perchlorates, where our DFT code's match a calculation with all the electrons."}, "notes": ["A Bader charge is not an oxidation state: in a salt it's usually smaller, and in an alloy it also counts how the atoms share the space.", "Our own script averages the atoms' charges, and gives any maximum of the density on a bond between two like atoms of a non-metal or metalloid to those atoms.", "Electrons between the atoms, as in an electride, count as an atom's unless the density has a maximum there.", "The values leave out spin–orbit coupling."], "values": {"mean_charges_e": {"Pd": -0.87, "In": 0.34, "Sb": -0.57}, "mean_basin_volumes_Å3": {"Pd": 21.6, "In": 23.5, "Sb": 31.3}}, "structure": {"cell": {"a": 7.801, "c": 4.276}, "sites": [["Pd", "1a", 0, 0, 0], ["In", "3f", 0.3735, 0, 0], ["In", "3g", 0.7605, 0, 0.5], ["Sb", "2d", "1/3", "2/3", 0.5]], "relaxed_in": "r²SCAN+rVV10", "starting_structure": "a calculated one from the Alexandria database"}, "ground_state": {"method": "r²SCAN+rVV10", "program": "our DFT code", "energy_above_hull_meV_per_atom": 123, "magnetic_order": "none"}, "run_times": {"this_property": ["Our DFT code, r²SCAN+rVV10 single point with Bader charges (9 atoms, 588 k-points): 64 s on 4 vCPUs (Intel Xeon)."]}}